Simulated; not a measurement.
{"formula": "Cs3Y2ScS6", "space_group": "C2/m", "property": "relaxed structure and formation energy", "method": {"name": "r²SCAN+rVV10", "program": "dft"}, "notes": ["A learned potential took the relaxation's first steps, and DFT finished it. No distortion of lower symmetry was looked for, except any that an order of spins or orbitals brings, so the crystal may be unstable against one.", "The hull is built from a list of measured and predicted phases of these elements, in the same method. Most of those were relaxed by a learned potential and then loosely by DFT, which in a few left the potential's cell as it was.", "In our tests the cohesive energies of 22 transition metals missed by 0.4 eV per atom on average, and a compound carries its elements' errors in proportion.", "A label such as Cs1 counts that element's sites, in the structure's order.", "Our list of phases has no other structure of this formula, so none was compared.", "The gap in r²SCAN+rVV10 is typically 20 to 30% too narrow, by our tests."], "structure": {"cell": {"a": 6.918, "b": 11.979, "c": 8.319, "beta": 106.1}, "sites": [["Cs", "2a", 0, 0, 0], ["Cs", "4g", 0, 0.3311, 0], ["Y", "4h", 0, 0.1665, 0.5], ["Sc", "2d", 0, 0.5, 0.5], ["S", "4i", 0.2394, 0, 0.681], ["S", "8j", 0.2204, 0.3396, 0.6797]], "relaxed_in": "r²SCAN+rVV10", "before_relaxation": {"source": "a calculated one from the Alexandria database", "space_group": "C2/m", "cell": {"a": 7.002, "b": 12.126, "c": 8.366, "beta": 106.2}, "sites": [["Cs", "2a", 0, 0, 0], ["Cs", "4g", 0, 0.3316, 0], ["Y", "4h", 0, 0.1666, 0.5], ["Sc", "2d", 0, 0.5, 0.5], ["S", "4i", 0.2388, 0, 0.6796], ["S", "8j", 0.22, 0.3396, 0.6786]]}}, "values": {"formation_energy_eV_per_atom": -2.115, "energy_above_hull_meV_per_atom": 10, "cohesive_energy_eV_per_atom": 4.92, "band_gap_eV": 2.28, "gap_is_direct": false, "least_direct_gap_eV": 2.61, "density_g_per_cm3": 4.08, "volume_Å3_per_atom": 27.6, "magnetic_order": "none", "dimensions_of_bonding": 3, "is_polar": false, "nearest_neighbours_Å": {"Sc–S": 2.64, "Y–S": 2.75, "Cs–S": 3.42}, "neighbours": {"Cs1": "6 S (4 at 3.42 and 2 at 3.50 Å)", "Cs2": "6 S (2 at 3.42, 2 at 3.43 and 2 at 3.49 Å)", "Y": "6 S (2 at 2.75 and 4 at 2.76 Å) [YS₆ octahedron, angles 82 to 95°]", "Sc": "6 S (4 at 2.64 and 2 at 2.65 Å) [ScS₆ octahedron, angles 87 to 93°]", "S1": "1 Sc at 2.65 Å, 2 Y at 2.76 Å and 3 Cs (2 at 3.43 and 1 at 3.50 Å)", "S2": "1 Sc at 2.64 Å, 2 Y at 2.75 and 2.76 Å and 3 Cs (2 at 3.42 and 1 at 3.49 Å)"}, "shortest_distances_of_other_pairs_Å": {"Cs–Cs": 3.97, "Y–Y": 3.99, "Y–Sc": 3.99}, "lowest_mixture_of_other_formulas": [{"formula": "CsYS2", "space_group": "P6_3/mmc", "share_of_atoms": 0.667, "formation_energy_eV_per_atom": -2.181, "structure_is_by_analogy": true}, {"formula": "CsScS2", "space_group": "P6_3/mmc", "share_of_atoms": 0.333, "formation_energy_eV_per_atom": -2.014, "structure_is_by_analogy": true}], "energy_above_that_mixture_meV_per_atom": 10}, "notes_on_the_results": {"notes": ["Through its 6 S, Y shares edges with 3 Y and 3 Sc. Through its 6 S, Sc shares edges with 6 Y. That count leaves out Cs.", "The formation energy is relative to bcc Cs, hcp Y (ferromagnetic in r²SCAN+rVV10, unlike the real metal; the moments lower that metal by about 40 meV per Y atom), hcp Sc (ferromagnetic in r²SCAN+rVV10, unlike the real metal; the moments lower that metal by about 40 meV per Sc atom) and orthorhombic S₈.", "No moments survive from a start with parallel spins.", "The band gap is indirect, from Γ to the zone-boundary point k = (0, 1, 0). The least direct gap lies at a point near k = (0.5, 0.32, −0.48). Here k is in the reciprocal axes of the conventional cell."], "on_the_method": {"known_error": "On compounds with a large volume per atom in our tests, it missed measured formation enthalpies by 0.06 eV per atom and volumes by 1.7% on average. Its competing phases and elements may have used any of our builds. Put on one zero, their energies agreed within 0.13 meV per atom in nine of ten, but about one magnetic run in fifty ended in another state."}}, "run_times": {"relaxation_and_ground_state": ["The learned potential PET-MAD, first guess at the structure, which DFT may not use (12 atoms): 14 s on 4 vCPUs (AMD EPYC).", "r²SCAN+rVV10 single point (12 atoms, 30 k-points, spin-polarised): 10 s on 4 vCPUs (AMD EPYC).", "r²SCAN+rVV10 single point (12 atoms, 135 k-points): 5 s on 16 vCPUs (Intel Xeon).", "r²SCAN+rVV10 relaxation (12 atoms, 30 k-points, 5 steps): 10 s on 16 vCPUs (Intel Xeon).", "r²SCAN+rVV10 single point with band energies, 3 runs (12 atoms, 30 k-points): from 7 s (bands at 36 k-points) to 13 s (bands at 51 k-points) on 16 vCPUs (Intel Xeon), summing to 28 s.", "r²SCAN+rVV10 single point with band energies, 2 runs (12 atoms, 30 k-points, bands at 17 k-points): 13 to 19 s each on 4 vCPUs (Intel Xeon).", "Together these used 15 vCPU-minutes."]}}